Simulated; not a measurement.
{"material": "amorphous AlN", "defect": "Al vacancy", "method": "These results are calculated by density functional theory, in the hybrid HSE06 unless a key names another functional. The film is modelled by 6 periodic cells, with no surface, which were chosen from 12 for a low energy and a wide gap. First the learned potential PET-MAD-S 1.6 quenched them from the melt at about 100 K/ps, with springs to keep hot anions from pairing. r²SCAN then aged each by keeping whichever of over 100 local disturbances lowered it, and r²SCAN+rVV10 relaxed it to zero stress. Plain r²SCAN then relaxed its atoms once more. Each site is a random Al atom of a cell. The film only relaxes about the defect, and isn't melted or annealed with it. The search can move the defect by a bond or more, and to another place at each charge. Our plane-wave PAW DFT code relaxed each charge at fixed volume and spin, first in r²SCAN (500 eV) from distorted starts and from the neighbouring charges' structures, and then in HSE06 (450 eV) from the best of those, at the k-point (¼, ¼, ¼), with Γ too for the band edges. Spin–orbit coupling and zero-point motion are left out. Charged cells have Kumagai and Oba's correction, and vertical levels that of Gake et al., both in our own code, with the film's dielectric constants from perturbation theory in r²SCAN, at Γ in one to three of its cells.", "known_error": "In our tests, mostly on vacancies, H and main-group guests in oxides and nitrides, a site's thermodynamic level in HSE06 moved by 0.05 eV in VASP at the same structures (root mean square), by 0.2 in a cell four times as large, and by 0.2 with 60% more starts, which moved a mean of six sites by 0.1. Most hardly moved, and a few by 1 eV or more. Those starts moved HSE06's vertical levels by 0.4 eV, and formation energies in both HSE06 and r²SCAN by 0.2, apart from two sites in Si₃N₄. Where we compared them, HSE06's gaps of such cells lay from about 1.5 eV under measured ones (SiO₂ and AlN) to about 1 over (Nb₂O₅), so whether a level near an edge is in a real film's gap isn't settled.", "check_against_measurements": "We found no measured level of an identified defect in an amorphous nitride. In HSE06, eleven vertical levels in amorphous oxides were 0.9 eV from measured absorption, photoemission and detrapping energies (root mean square), which misses our bar of 0.6, though an absorption also has the attraction that these leave out. The error in a change was 1.2 eV, against 2.1 for predicting none. HSE06's thermodynamic levels in two silicate glasses failed against redox potentials in melts: under 80% of pairs were in order, and changes were worse than predicting none. A melt compensates each charge and these cells don't, and the errors follow the defect's charge, by about 1 eV for each unit.", "warnings": [], "definitions": "A level is the Fermi level at which two relaxed charges are equal in energy, whatever barrier lies between them. A vertical level keeps the atoms of its first charge, and has no attraction between electron and hole. Each method's edges are its own highest filled and lowest empty levels of the same cell with nothing added. They can be tail states, and they and the film's own traps can lie on the miscoordinated atoms that a fast quench leaves. U is the level at which a charge gains an electron less that at which it loses one. It is given only at sites where every carrier is on or beside the defect, so its mean needn't be the difference of the mean levels. A carrier counts as spread if under about half of it lies in a sphere of 15 atoms' volume. So small a cell can't hold a shallow, hydrogen-like state. A state with no unpaired electron is spin-restricted. Each method has its own state of each charge, which is the lowest that it found, except that one with a spread carrier has to be 0.7 eV lower to count, and one with a carrier trapped elsewhere 0.5 eV. Charges that weren't tried can be lower, as the film itself can trap further carriers. A bond is any contact within 0.45 Å of the covalent radii's sum that no third atom bridges at over 80°. Formation energies have the Fermi level at the method's own valence edge, and exchange atoms with fcc Al. They leave out what the glass itself gained, where undoing the defect shows a gain. An atom's spin or share is that in its Voronoi cell.", "charges_tried": ["−1", "−2", "−3"], "site": "3 of 6", "place_angstrom": [4.44, 5.4, 8.62], "bonds_of_the_Al_that_was_there_in_r2scan": "N at 1.81, N at 1.82, N at 1.83, N at 1.96 Å", "the_host_cells_atoms_by_number_of_bonds_in_r2scan": {"Al": {"4": 52, "5": 2}, "N": {"3": 3, "4": 48, "5": 3}}, "structure_before_relaxing_made_from_the_r2scan_host": {"lattice_angstrom": [[10.705, 0.008, -0.05], [0.007, 10.596, -0.036], [-0.052, -0.034, 10.426]], "positions_angstrom": {"Al1": [0.18, 5.6, 6.19], "Al2": [9.74, 8.95, 0.03], "Al3": [0.81, 7.41, 4.49], "Al4": [8.64, 6.79, 5.51], "Al5": [7.85, 10.58, 8.71], "Al6": [9.98, 5.23, 3.28], "Al7": [3.62, 3.82, 0.92], "Al8": [7.0, 4.4, 2.62], "Al9": [1.84, 9.58, 0.05], "Al10": [10.07, 8.92, 7.12], "Al11": [5.59, 8.86, 8.34], "Al12": [6.46, 2.64, 7.84], "Al13": [5.96, 7.33, 3.9], "Al14": [3.19, 8.7, 2.7], "Al15": [0.47, 6.68, 9.17], "Al16": [4.3, 9.15, 5.43], "Al17": [2.91, 1.41, 4.51], "Al18": [7.41, 5.04, 7.98], "Al19": [2.12, 4.31, 3.84], "Al20": [-0.01, 2.29, 3.28], "Al21": [10.33, 1.39, 9.77], "Al22": [5.8, 7.03, 6.64], "Al23": [6.03, 1.78, 0.34], "Al24": [1.86, 9.56, 5.66], "Al25": [9.73, 3.55, 8.34], "Al26": [6.27, 4.8, 10.29], "Al27": [8.94, 8.24, 2.96], "Al28": [2.64, 1.92, 9.81], "Al29": [7.32, 9.58, 5.58], "Al30": [3.19, 8.3, 8.06], "Al31": [1.85, 4.06, 8.41], "Al32": [8.57, 0.94, 3.85], "Al33": [0.53, 4.23, 0.77], "Al34": [9.81, 0.95, 6.47], "Al35": [3.13, 6.24, 6.01], "Al36": [1.28, 0.94, 7.89], "Al37": [5.68, 10.45, 3.06], "Al38": [5.76, 1.91, 4.73], "Al39": [8.4, 3.54, 5.39], "Al40": [3.64, 7.24, 0.07], "Al41": [3.62, 3.23, 6.63], "Al42": [4.62, 9.96, 0.2], "Al43": [8.93, 6.2, 0.75], "Al44": [4.25, 5.97, 2.02], "Al45": [0.58, 10.03, 2.76], "Al46": [4.13, 0.78, 7.37], "Al47": [8.62, 3.26, 1.11], "Al48": [0.91, 7.22, 1.64], "Al49": [5.06, 4.71, 4.13], "Al50": [3.23, 1.11, 2.06], "Al51": [6.83, 8.67, 0.51], "Al52": [8.11, 7.39, 8.66], "Al53": [8.48, 0.32, 1.46], "N54": [9.85, 3.17, 10.23], "N55": [0.58, 10.27, 6.71], "N56": [6.72, 3.4, 0.99], "N57": [0.59, 3.99, 2.74], "N58": [9.0, 1.91, 2.27], "N59": [4.45, 5.41, 0.15], "N60": [7.79, 5.81, 9.69], "N61": [6.46, 10.6, 1.27], "N62": [7.19, 8.9, 9.14], "N63": [4.9, 6.19, 5.27], "N64": [6.61, 1.32, 9.07], "N65": [4.46, 1.24, 3.45], "N66": [10.4, 7.02, 3.04], "N67": [0.54, 9.0, 1.15], "N68": [2.75, 3.11, 5.08], "N69": [5.2, 2.13, 6.54], "N70": [2.11, 7.81, 9.44], "N71": [4.82, 8.82, 3.64], "N72": [5.82, 8.92, 6.45], "N73": [8.43, 8.01, 1.15], "N74": [1.66, 8.97, 3.89], "N75": [5.11, 8.23, 0.43], "N76": [7.69, 7.96, 4.39], "N77": [6.9, 0.4, 4.43], "N78": [9.37, 5.09, 5.05], "N79": [5.91, 5.89, 2.78], "N80": [3.18, 10.01, 1.32], "N81": [4.1, 2.0, 0.57], "N82": [2.02, 3.67, 10.25], "N83": [10.42, 1.91, 7.93], "N84": [4.74, 7.16, 8.19], "N85": [9.12, 0.07, 10.19], "N86": [3.3, 0.11, 5.81], "N87": [2.81, 7.11, 1.82], "N88": [0.28, 5.02, 7.99], "N89": [6.64, 3.56, 4.31], "N90": [1.51, 1.14, 3.07], "N91": [8.14, 3.51, 7.27], "N92": [2.87, 8.1, 6.28], "N93": [10.35, 7.49, 5.97], "N94": [7.57, 6.6, 7.03], "N95": [9.39, 10.05, 2.99], "N96": [3.17, 4.89, 7.42], "N97": [8.66, 4.9, 2.04], "N98": [3.66, 4.38, 2.74], "N99": [1.35, 0.59, 9.76], "N100": [5.85, 4.27, 8.54], "N101": [9.58, 2.03, 4.94], "N102": [4.12, 9.98, 8.68], "N103": [2.76, 2.12, 7.95], "N104": [9.89, 8.01, 8.79], "N105": [0.11, 6.04, 0.43], "N106": [8.57, 10.18, 6.89], "N107": [1.65, 5.79, 4.98]}}, "gap_in_hse06_ev": 3.42, "gap_in_r2scan_ev": 2.65, "levels": [{"charges": "−1/−2", "above_valence_edge_in_hse06_ev": 1.08, "below_conduction_edge_in_hse06_ev": 2.34, "above_valence_edge_in_r2scan_ev": 0.66, "notes_on_hse06": ["Here a carrier lies mainly on the film's atoms beyond the defect's first neighbours at charge −1 and −2, in a trap that the film has anyway or that the defect made, or the defect has moved."]}, {"charges": "−2/−3", "above_valence_edge_in_hse06_ev": 1.27, "below_conduction_edge_in_hse06_ev": 2.15, "above_valence_edge_in_r2scan_ev": 0.77, "notes_on_hse06": ["Here a carrier lies mainly on the film's atoms beyond the defect's first neighbours at charge −2, in a trap that the film has anyway or that the defect made, or the defect has moved."]}], "states_in_hse06": [{"charge": "−1", "unpaired_electrons": 0, "carriers": "some trapped elsewhere in the film", "lowest_of_the_charges_tried_at_fermi_levels": "below 1.08 eV", "formation_energy_in_r2scan_ev": 6.21, "correction_included_in_hse06_ev": 0.7, "Al_atoms_that_moved_over_1.2_angstrom_and_may_have_moved_the_defect": 1, "new_bonds_between_anions": ["N68–N98 at 1.63 Å"], "trapped_pairs": [{"what": "two holes, in a new bond", "mainly_on": [{"atom": "N68", "from_where_the_vacancy_was_made_angstrom": 4.7, "bonds": "N at 1.63, Al at 1.86, Al at 1.92, Al at 1.93 Å"}, {"atom": "N98", "from_where_the_vacancy_was_made_angstrom": 5.3, "bonds": "N at 1.63, Al at 1.82, Al at 1.86 Å"}]}], "other_minima": [{"uncorrected_energy_over_this_in_hse06_ev": 0.22, "unpaired_electrons": 2}], "unpaired_electrons_tried_in_either_method": [0, 2], "starts": {"HSE06": 3, "r²SCAN": 30}, "largest_force_ev_per_angstrom": 0.009, "relaxed_positions_of_atoms_that_moved_over_0.15_angstrom": {"Al11": [5.66, 8.67, 8.12], "Al13": [5.94, 7.26, 4.25], "Al18": [7.55, 5.09, 7.94], "Al19": [1.98, 4.54, 3.83], "Al22": [4.97, 5.64, 7.41], "Al26": [6.19, 4.77, 10.14], "Al31": [2.02, 4.17, 8.38], "Al40": [3.97, 6.92, -0.46], "Al42": [4.64, 9.71, 0.21], "Al44": [4.57, 6.54, 1.86], "Al46": [4.68, 0.48, 7.28], "Al49": [5.19, 4.76, 4.33], "N59": [4.57, 5.34, 0.4], "N63": [4.95, 6.14, 5.54], "N64": [6.48, 1.29, 8.93], "N68": [2.91, 3.15, 4.77], "N72": [5.7, 9.55, 6.52], "N75": [5.12, 7.96, 0.68], "N79": [5.85, 5.87, 2.97], "N84": [4.65, 7.17, 8.32], "N87": [2.76, 6.92, 2.17], "N96": [3.26, 4.91, 7.22], "N98": [3.69, 3.95, 3.58], "N100": [5.9, 4.36, 8.35], "N103": [2.61, 2.34, 7.91]}}, {"charge": "−2", "unpaired_electrons": 1, "carriers": "some trapped elsewhere in the film", "lowest_of_the_charges_tried_at_fermi_levels": "above 1.08 eV and below 1.27 eV", "formation_energy_in_r2scan_ev": 6.87, "correction_included_in_hse06_ev": 1.28, "Al_atoms_that_moved_over_1.2_angstrom_and_may_have_moved_the_defect": 1, "atoms_with_most_spin": [{"atom": "N98", "spin": 0.64, "from_where_the_vacancy_was_made_angstrom": 4.9, "bonds": "Al at 1.88, Al at 1.93, Al at 1.93 Å"}, {"atom": "N68", "spin": 0.21, "from_where_the_vacancy_was_made_angstrom": 4.7, "bonds": "Al at 1.80, Al at 1.82, Al at 1.84 Å"}], "other_minima": [{"uncorrected_energy_over_this_in_hse06_ev": 0.11, "unpaired_electrons": 1}, {"uncorrected_energy_over_this_in_hse06_ev": 0.75, "unpaired_electrons": 1, "carriers": "on or beside the defect"}], "unpaired_electrons_tried_in_either_method": [1], "starts": {"HSE06": 3, "r²SCAN": 13}, "largest_force_ev_per_angstrom": 0.024, "relaxed_positions_of_atoms_that_moved_over_0.15_angstrom": {"Al11": [5.67, 8.68, 8.12], "Al13": [5.94, 7.26, 4.23], "Al18": [7.56, 5.1, 7.92], "Al22": [4.96, 5.64, 7.37], "Al26": [6.19, 4.78, 10.1], "Al31": [2.03, 4.17, 8.43], "Al40": [3.99, 6.93, -0.5], "Al42": [4.65, 9.74, 0.21], "Al44": [4.57, 6.53, 1.81], "Al46": [4.64, 0.47, 7.25], "N59": [4.58, 5.37, 0.32], "N63": [4.89, 6.08, 5.45], "N72": [5.7, 9.54, 6.51], "N75": [5.12, 7.99, 0.64], "N87": [2.78, 7.0, 2.08], "N96": [3.25, 4.92, 7.26], "N98": [3.67, 4.29, 2.89], "N100": [5.91, 4.37, 8.31], "N103": [2.63, 2.33, 7.99]}}, {"charge": "−3", "unpaired_electrons": 0, "lowest_of_the_charges_tried_at_fermi_levels": "above 1.27 eV", "formation_energy_in_r2scan_ev": 7.64, "correction_included_in_hse06_ev": 1.96, "Al_atoms_that_moved_over_1.2_angstrom_and_may_have_moved_the_defect": 1, "unpaired_electrons_tried_in_either_method": [0], "starts": {"HSE06": 2, "r²SCAN": 9}, "largest_force_ev_per_angstrom": 0.007, "relaxed_positions_of_atoms_that_moved_over_0.15_angstrom": {"Al11": [5.65, 8.69, 8.15], "Al13": [5.94, 7.25, 4.18], "Al18": [7.55, 5.1, 7.93], "Al22": [4.93, 5.63, 7.4], "Al26": [6.17, 4.8, 10.12], "Al31": [2.03, 4.16, 8.44], "Al40": [4.03, 6.98, -0.37], "Al42": [4.63, 9.78, 0.19], "Al46": [4.61, 0.45, 7.24], "N59": [4.55, 5.34, 0.31], "N63": [4.89, 6.06, 5.46], "N68": [2.61, 3.03, 5.06], "N72": [5.7, 9.53, 6.52], "N75": [5.12, 8.07, 0.64], "N84": [4.67, 7.18, 8.32], "N87": [2.72, 7.03, 2.04], "N96": [3.23, 4.91, 7.27], "N100": [5.9, 4.37, 8.32], "N103": [2.64, 2.32, 8.01]}}]}